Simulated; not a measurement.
{"formula": "InGa3As4", "space_group": "P-43m", "property": "point defect", "of": {"defect": "In vacancy"}, "method": {"name": "r²SCAN+rVV10 supercell at one k-point, searched from several starting structures in PBEsol, corrected for its size, and set against HSE06's band edges", "program": "VASP 6.6.1, with our DFT code for the band edges and the permittivity, and pydefect 0.10.1 for the correction", "known_error": "This sort of defect wasn't checked systematically, but donors' levels deeper than 0.1 eV were 0.4 eV from measured ones on average, and anion vacancies' 0.6 eV; formation energies were 0.5 eV off for Schottky and Frenkel pairs, nearly all in halides, and a like calculation of neutral oxygen vacancies was 0.8 eV off."}, "caution": "Some of these results are doubtful; see the notes after them.", "values": {"host_band_gap_eV": 1.0, "stable_charges": [3, 1, -1, -2, -3], "further_charges_may_be_stable": true, "transition_levels": [{"charges": "+3/+1", "above_valence_band_eV": 0.22, "below_conduction_band_eV": 0.78}, {"charges": "+1/-1", "above_valence_band_eV": null, "below_conduction_band_eV": null}, {"charges": "-1/-2", "above_valence_band_eV": 0.44, "below_conduction_band_eV": 0.56}, {"charges": "-2/-3", "above_valence_band_eV": 0.61, "below_conduction_band_eV": 0.38}], "formation_energy_with_fermi_level_at_valence_band_top_eV": {"+3": null, "+2": null, "+1": null, "0": null, "-1": null, "-2": 3.71, "-3": 4.33}, "formation_energy_with_fermi_level_in_mid_gap_eV": null, "growth_for_these_energies": {"favours_the_defect": "most", "chemical_potentials_from_elements_at_0_K_eV": {"In": -0.72}, "in_equilibrium_with": ["the phases into which the crystal would decompose, in its place", "elemental As", "solid InAs from the Materials Project"]}, "opposite_growth": {"chemical_potentials_from_elements_at_0_K_eV": {"In": 0.0}, "in_equilibrium_with": ["the phases into which the crystal would decompose, in its place", "elemental In"], "adds_to_formation_energy_eV": 0.72}, "unpaired_electrons": {"+3": null, "+1": null, "-1": null, "-2": null, "-3": null}}, "structure": {"cell": {"a": 5.757}, "sites": [["In", "1a", 0, 0, 0], ["Ga", "3c", 0, 0.5, 0.5], ["As", "4e", 0.2596, 0.2596, 0.2596]], "relaxed_in": "r²SCAN+rVV10", "starting_structure": "an ordered model of a disordered alloy, made by putting other elements into a structure from the Materials Project or the Crystallography Open Database and relaxing it with the learned potential PET-OMat"}, "ground_state": {"method": "r²SCAN+rVV10", "program": "our DFT code", "energy_above_hull_meV_per_atom": 20, "magnetic_order": "none"}, "notes_on_the_results": {"notes": ["Charges from +3 to −3 were calculated, in a supercell of 48 atoms whose images lie 10.0 Å apart. There, at one mean-value k-point, away from Γ, VASP relaxed about 32 defect structures with PBEsol, and then, with r²SCAN+rVV10, the best at each charge that the defect held. A relaxation stops, often at its first step in the second functional, once it is predicted to gain under 4 meV more in the first or 8 meV in the second, and that gain is counted. One that runs out of steps may have up to 50 meV left. The size correction (after Kumagai and Oba) uses a static permittivity of 14.3.", "Aligned by the mean electrostatic potential, HSE06's valence-band top lies 0.15 eV below r²SCAN+rVV10's, and its conduction-band bottom 0.24 eV above r²SCAN+rVV10's, whose gap is 0.61 eV with the supercell's settings. Unless it is said below, a deep level stays put while those edges move, so its depth changes by that edge's shift.", "The level (+3/+1) takes more than one electron at once (negative U), and there the charge +2 lies 0.14 eV higher.", "At a charge of −3, its 4 nearest As (at first 2.59 Å away) move about 0.4 Å inwards. At a charge of −2, with one unpaired electron and 54% of the atoms' spin on three As, its 4 nearest As (at first 2.59 Å away) move about 0.4 Å inwards. At a charge of −1, with two unpaired electrons and 48% of the atoms' spin on two As, its 4 nearest As (at first 2.59 Å away) move about 0.3 Å inwards. At a charge of +1, one As atom nearby moves 2.4 Å, into the empty site, and then has 3 As at 2.49 Å. At a charge of +3, one As atom nearby moves 2.4 Å, into the empty site, and then has 3 As at 2.49 Å.", "These energies put the crystal 20 meV per atom above its competing phases of other formulas, which is within the functional's error, so it is taken as level with them, which narrows the chemical potentials' range or fixes them.", "At a charge of −1 or above, the vacancy's holes can bond the anions around it in many ways. So further starting structures brought those anions together, or moved one towards the empty site. The most promising new structures, if any, were also relaxed in r²SCAN+rVV10, and count where it finds them clearly lower. A still lower one isn't ruled out. That near the valence-band top, and at so high a charge, (+3/+1) may not lie in the gap at all, given the error of the correction for the cell's size.", "Where this defect's charge is +3 or +2, an atom has left its site, or a carrier lies some way off, so the defect has no clear centre. The size correction's point charge is then put at whichever of several places, among the defect's parts, makes the correction largest. One point charge describes so extended a defect only roughly, so those energies and their levels are less sure.", "The size correction reaches 1.9 eV, so the energy at a charge of −3 is less sure. The charge −2 is stable by only 0.09 eV, which is within this method's error, so it may not be stable at all. Each charge's spin was chosen at a k-point that splits degenerate levels, and in PBEsol unless another came close there, so a higher one may be the true one. At a charge of +1 and +3 it has in effect become As on In's site beside a vacancy of As. No barrier to that change was calculated, so a plain vacancy may persist, with other levels. Only the nearest neighbours are listed, so longer bonds may be left out.", "Separate calculations, on this crystal or similar ones, suggest that, at a charge of +3, +2, +1, 0, −1, −2 or −3, the vacancy may have a lower structure than this search found. So the values that this is estimated to change most aren't given, and others may be off by some tenths of an eV. The other values and notes are for the structures that were found, which may persist behind a barrier that wasn't calculated.", "The remaining notes are on the crystal's structure and ground state.", "At its size, the gap in r²SCAN+rVV10 is typically 20 to 40% too narrow, by our tests, and can be under half the real one."]}, "run_times": {"this_property": ["Our DFT code, r²SCAN single point, 2 runs (8 atoms): 5 s (54 k-points) and 7 s (256 k-points) on 4 vCPUs (AMD EPYC).", "Our DFT code, r²SCAN single point with band energies, 3 runs (8 atoms): from 5 s (128 k-points, bands at 2 k-points) to 11 s (128 k-points, bands at 48 k-points) on 4 vCPUs (AMD EPYC), summing to 21 s.", "Our DFT code, HSE06 single point with band energies (8 atoms, 5×5×5 k-mesh, bands at 1 k-point): 36 s on 16 vCPUs (AMD EPYC).", "Our DFT code, r²SCAN DFPT Γ-point phonons, permittivity and Born charges with their ground state (8 atoms, 256 k-points, further k-points of its own for the field's response): 33 s on 16 vCPUs (AMD EPYC).", "pydefect, finite-size charge corrections, 38 runs: 2 to 3 s each on 4 vCPUs (AMD EPYC), summing to 89 s.", "Its runs, timed or not, include those on the perfect crystal, and any on an element, but not those behind its hull of competing phases."]}}